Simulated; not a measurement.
{"formula": "C8H12S2", "space_group": "Cmce", "property": "electric field gradients and quadrupole couplings", "method": {"name": "r²SCAN+rVV10", "program": "dft", "known_error": "In our tests on 74 crystals, 83 quadrupole couplings of various elements lay typically 10% from the measured ones, and within 25% four times in five, though small ones can be far off."}, "notes": ["The gradients are for atoms at rest. Vzz is the tensor's principal value of largest size. A coupling is the size of eQVzz/h, for the isotope's tabulated quadrupole moment Q (Stone, IAEA, INDC(NDS)-0833, 2021). A site's number counts its element's sites in the structure's order.", "Our tests had no ²H. Where water or a CH₃, NH₃ or NH₄ group turns, a measured coupling is an average, and can be far smaller.", "The remaining notes are on the crystal's structure and ground state.", "In a crystal of molecules, the gap in r²SCAN+rVV10 was typically 35 to 45% narrower than by G₀W₀ in our tests."], "values": {"sites": {"C1": {"Vzz_1e21_V_per_m2": 2.57, "asymmetry": 0.6}, "C2": {"Vzz_1e21_V_per_m2": 2.38, "asymmetry": 0.25}, "H1": {"Vzz_1e21_V_per_m2": 2.73, "asymmetry": 0.03, "isotope": "2H", "quadrupole_coupling_size_MHz": 0.189, "highest_NQR_line_MHz": 0.143}, "H2": {"Vzz_1e21_V_per_m2": 2.85, "asymmetry": 0.06, "isotope": "2H", "quadrupole_coupling_size_MHz": 0.197, "highest_NQR_line_MHz": 0.151}, "H3": {"Vzz_1e21_V_per_m2": 2.68, "asymmetry": 0.03, "isotope": "2H", "quadrupole_coupling_size_MHz": 0.185, "highest_NQR_line_MHz": 0.141}, "S": {"Vzz_1e21_V_per_m2": -26.4, "asymmetry": 0.6, "Vzz_axis": "at 89° to its shortest bond (to C)", "isotope": "33S", "quadrupole_coupling_size_MHz": 44.3, "highest_NQR_line_MHz": 23.4}}}, "structure": {"cell": {"a": 13.406, "b": 7.301, "c": 8.111}, "sites": [["C", "16g", 0.0499, 0.2437, 0.0525], ["C", "16g", 0.117, 0.114, 0.1398], ["H", "16g", 0.0769, 0.0107, 0.211], ["H", "16g", 0.0882, 0.1514, 0.4818], ["H", "16g", 0.1663, 0.1889, 0.2238], ["S", "8d", 0.2036, 0, 0]], "relaxed_in": "r²SCAN+rVV10", "starting_structure": "a measured one from the Crystallography Open Database"}, "ground_state": {"method": "r²SCAN+rVV10", "program": "dft", "energy_above_hull_meV_per_atom": 143, "magnetic_order": "none"}, "notes_on_the_results": {"notes": ["By Löwdin's projections, S's p orbital along the axis of Vzz holds 1.90 electrons, and the two across it 1.14 each on average. These counts move charge from anions to cations, so they compare only between sites with like neighbours, and to about 0.03 electron. In our tests such counts followed large changes of a gradient, but not always those of about 10%.", "The remaining notes are on the crystal's structure and ground state.", "Its volume ends 8% smaller than in the measured structure from which it began. The calculation leaves out thermal and zero-point expansion."]}, "run_times": {"this_property": ["r²SCAN+rVV10 single point with electric field gradients (44 atoms, 90 k-points): 8 s on 16 vCPUs (AMD EPYC).", "r²SCAN+rVV10 single point (44 atoms, 90 k-points): 9 s on 16 vCPUs (AMD EPYC).", "Together these used 4.5 vCPU-minutes."]}}